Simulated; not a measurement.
{"formula": "SrLaCuSeS2", "space_group": "Cmcm", "property": "effective masses", "method": {"name": "r²SCAN+rVV10 without spin–orbit coupling or phonons, as the bare bands' conductivity masses, averaged over each edge's carriers at 300 K", "program": "The DFT code and BoltzTraP2 26.3.1", "known_error": "In our tests against HSE06 with spin–orbit coupling, r²SCAN's mean masses were 8% off for the electrons of 12 semiconductors and 13% off for the holes of nine, which were mostly too light."}, "notes": ["A carrier's mass is the harmonic mean over directions.", "The distance to the next band is the least at one k-point, among the states within 0.1 eV of the edge.", "Coordinates of k are in the reciprocal axes of the conventional cell.", "The remaining notes are on the crystal's structure and ground state.", "r²SCAN+rVV10 puts Cu's and Ag's filled d levels too high, so such a compound's gap is typically 0.6 to 1.1 eV too narrow, and can close."], "values": {"electron_mass_mₑ": 0.79, "electron_masses_by_direction_mₑ": {"along a": 0.46, "along c": 1.1, "along b": 1.4}, "electron_density_of_states_mass_mₑ": 0.92, "effective_density_of_conduction_states_at_300_K_per_cm3": 2.2e+19, "conduction_bottom_at": "zone-boundary point k = (0, 1, 0)", "distance_to_the_next_conduction_band_eV": 0.32, "hole_mass_mₑ": 1.5, "hole_masses_by_direction_mₑ": {"along a": 0.8, "along c": 2.0, "along b": 5.5}, "hole_density_of_states_mass_mₑ": 2.1, "effective_density_of_valence_states_at_300_K_per_cm3": 7.5e+19, "valence_top_at": "Γ", "distance_to_the_next_valence_band_eV": 0.0}, "structure": {"cell": {"a": 4.081, "b": 13.135, "c": 11.086}, "sites": [["Sr", "4c", 0, 0.2392, 0.25], ["La", "4a", 0, 0, 0], ["Cu", "4c", 0, 0.5286, 0.25], ["Se", "4c", 0, 0.9163, 0.25], ["S", "8f", 0, 0.3635, 0.5847]], "relaxed_in": "r²SCAN+rVV10", "starting_structure": "a calculated one from the Open Quantum Materials Database"}, "ground_state": {"method": "r²SCAN+rVV10", "program": "dft", "energy_above_hull_meV_per_atom": 46, "magnetic_order": "none"}, "run_times": {"this_property": ["r²SCAN+rVV10 single point with band energies, 5 runs (12 atoms, 40 k-points): from 11 s (bands at 50 k-points) to 20 s (bands at 320 k-points) on 16 vCPUs (AMD EPYC), summing to 84 s.", "r²SCAN+rVV10 single point with band energies, 2 runs (12 atoms, 40 k-points): 13 s (bands at 1 k-point) and 16 s (bands at 28 k-points) on 4 vCPUs (AMD EPYC).", "BoltzTraP2, band interpolation and Boltzmann transport (12 atoms, 7 bands, 427 irreducible k-points): 13 s on 4 vCPUs (Intel Xeon).", "Together these used 25 vCPU-minutes."]}}